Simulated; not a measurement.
{"film": "amorphous Hf₂Si₂O₅N₂", "gas": "H₂", "method": "Plane-wave PAW DFT in VASP 6.6.1, at Γ, in fixed periodic cells with one neutral molecule or atom of the gas. The learned potential PET-MAD-S 1.6, with D3, proposed the sites and paths, and chose the optimiser's steps. Any structure here was then relaxed on r²SCAN+rVV10's own forces, with a cutoff of 400 eV and VASP's standard PAW datasets for most non-metals. Those settings also gave the vibrations, and leave multiple bonds such as N₂'s about 1% too long. Energies are single points at those structures, with more accurate datasets and a cutoff of 600 eV, in r²SCAN+rVV10, rev-vdW-DF2, PBE0-D3(BJ) and r²SCAN. The last lacks long-range dispersion, and any of them may prefer another site or path than the first's. Spin is assumed to be absent. Energies have no zero-point or thermal term, unless they say so.", "cells": "The film is modelled by 6 periodic cells, with no surface, which were chosen from 12 for a low energy, a wide gap and few dangling bonds. First the learned potential PET-MAD-S 1.6 quenched them from the melt at a median of about 70 K/ps, with springs to keep hot anions from pairing. r²SCAN, in an earlier build of our DFT code, then aged each by keeping whichever of over 100 local disturbances lowered it, and r²SCAN+rVV10 relaxed it to zero stress. This case tried 5 of them, with their atoms relaxed again in VASP.", "check_against_measurements": "This case has no verdict of its own. r²SCAN+rVV10's medians, with zero-point energy, were compared with measurements by marks that were set beforehand. For He, Ne, H₂, O₂, Ar and N₂ in plain, melt-quenched amorphous SiO₂ they're 0.07 eV from silica glass's heats of solution on average, and five bind too strongly. That passes the mark of 0.1 eV, but is 64% of their mean size, so it shows little more than that they're small. SiO₂ of ordinary density that was built by bond switching does the same.", "known_errors": "These are in r²SCAN+rVV10, with percentages of the values' mean size. A case's cells scatter by 0.12 eV (33%) on average, as a standard deviation, so a median of five is itself rough. In cells of 22 films, nearly all of light elements, eight k-points, relaxing at the final settings, or single points in a second code (our DFT code) each moved the value by at most 0.006 eV (under 2%) on average, as did eight copies of the cell with one molecule, in the learned potential. A harder search from another seed found a site more than 0.05 eV lower in 1 of 30 cells, by 0.38 eV (57% of that one).", "film_alone": {"atoms_in_a_cell": {"Hf": 20, "N": 20, "O": 50, "Si": 20}, "density_g_per_cm3": 6.2, "median_gap_at_Γ_eV": {"r²SCAN+rVV10": 3.24, "rev-vdW-DF2": 2.83, "PBE0-D3(BJ)": 5.04, "r²SCAN": 3.29}}, "definitions": "A cell's energy of solution is that of moving one molecule or atom from the vacuum to the lowest site found in that cell, and is negative where it binds. The gas has to stay whole, with no new covalent bond, though it may bind to a metal's ion, and H₂O, NH₃, HF and H₂ to any cation. The potential relaxed it from dozens of starts in each cell, and r²SCAN+rVV10 from the lowest few of those. A real film also has rare sites that cells so small lack, which could hold the first of a gas more tightly. The gas's vibrations are harmonic, with the film held. One whose force constant is negative or under 0.05 eV/Å² is listed as soft, and is raised to that wherever it's used. The film's strain energy is that of its atoms as they stand, with the gas taken away, minus the relaxed film's. Two of the film's atoms count as bonded up to 0.33 Å beyond their covalent radii's sum, but not a metal to a metal, Si or Ge, nor two cations that only share an edge. A bond is listed as broken or made only if their distance also changes by more than 0.5 Å.", "cells_with_a_value": 5, "free_gas_in_r²SCAN+rVV10": {"bonds_Å": [0.742], "wavenumbers_per_cm": [4400]}, "median_energy_of_solution_eV": {"r²SCAN+rVV10": -0.11, "rev-vdW-DF2": -0.02, "PBE0-D3(BJ)": -0.14, "r²SCAN": 0.0}, "methods_with_dispersion_agree": {"on_the_sign": true, "spread_eV": 0.12, "as_a_percent_of_r²SCAN+rVV10's": 109}, "r²SCAN+rVV10's_median_with_the_gas's_zero-point_energy_eV": 0.04, "by_cell": {"cell 1": {"energy_above_the_free_gas_eV": {"r²SCAN+rVV10": 0.02, "rev-vdW-DF2": 0.08, "PBE0-D3(BJ)": 0.0, "r²SCAN": 0.15}, "r²SCAN+rVV10": {"zero-point_energy_above_the_free_gas's_eV": 0.12, "gas's_wavenumbers_per_cm": [220, 340, 390, 510, 570, 4350], "gas's_bonds_Å": [0.746], "nearest_contacts_Å": "H···O 2.47, H···O 2.53, H···O 2.55, H···O 2.58, H···O 2.58, H···O 2.63", "gas's_Bader_charge": -0.01, "from_its_centre_to_the_untouched_film's_nearest_atom_Å": 2.5, "film's_largest_move_Å": "O 0.12", "film's_strain_energy_eV": 0.03, "film's_bonds_changed": "none", "gas's_atoms_from_its_centre_Å": "H -0.14 0.34 -0.01; H 0.14 -0.34 0.01", "film's_atoms_within_4_Å_of_that_centre": "O 0.76 1.60 1.92; O -1.18 -1.63 -1.79; O -0.14 0.49 -2.67; O 2.42 -0.70 1.04; O -0.19 -1.78 2.13; O -1.92 0.67 1.90; Hf -0.34 0.10 2.83; O -2.48 0.66 -1.28; Si -1.61 -0.22 -2.37; O 0.12 2.78 -0.71; N 1.84 -1.57 -2.05; Si 1.38 -0.23 -2.96; Hf 3.26 -0.47 -0.87; N 2.33 1.07 -2.41; Hf 0.51 3.37 1.09; Si -0.98 -3.17 -1.35; Hf 2.89 1.13 1.88; N -1.49 -3.35 0.23; Si -0.55 -3.34 1.68; Hf 1.08 2.80 -2.56"}}, "cell 2": {"energy_above_the_free_gas_eV": {"r²SCAN+rVV10": -0.29, "rev-vdW-DF2": -0.25, "PBE0-D3(BJ)": -0.31, "r²SCAN": -0.17}, "r²SCAN+rVV10": {"zero-point_energy_above_the_free_gas's_eV": 0.1, "gas's_wavenumbers_per_cm": [190, 250, 340, 350, 690, 4170], "gas's_bonds_Å": [0.758], "nearest_contacts_Å": "H···Hf 2.58, H···N 2.66, H···N 2.77, H···O 3.03, H···O 3.03, H···O 3.05", "gas's_Bader_charge": 0.0, "from_its_centre_to_the_untouched_film's_nearest_atom_Å": 2.59, "film's_largest_move_Å": "O 0.05", "film's_strain_energy_eV": 0.01, "film's_bonds_changed": "none", "gas's_atoms_from_its_centre_Å": "H 0.10 -0.06 0.36; H -0.10 0.06 -0.36", "film's_atoms_within_4_Å_of_that_centre": "Hf -0.99 2.29 0.55; N -1.51 2.17 -1.46; N 0.03 -0.86 2.90; O 0.96 2.87 0.45; O -2.35 1.23 1.60; O -0.20 2.04 2.52; O 2.97 -0.14 -1.50; N -1.34 -0.25 -3.17; O 1.25 0.48 -3.33; Si -2.13 1.17 -2.67; Hf -1.16 -2.56 2.38; O 2.10 2.40 -1.87; Hf -1.45 0.51 3.38; O -3.63 -0.90 0.04; Si 2.55 1.02 -2.56; O -2.60 -1.07 2.57; O -2.20 -3.06 0.69; O 0.35 -3.56 1.49"}}, "cell 3": {"energy_above_the_free_gas_eV": {"r²SCAN+rVV10": -0.01, "rev-vdW-DF2": 0.03, "PBE0-D3(BJ)": -0.05, "r²SCAN": 0.11}, "r²SCAN+rVV10": {"zero-point_energy_above_the_free_gas's_eV": 0.09, "gas's_wavenumbers_per_cm": ["soft", 200, 300, 380, 500, 4380], "gas's_bonds_Å": [0.745], "nearest_contacts_Å": "H···O 2.39, H···O 2.57, H···O 2.61, H···O 2.62, H···O 2.73, H···O 2.93", "gas's_Bader_charge": 0.0, "from_its_centre_to_the_untouched_film's_nearest_atom_Å": 2.58, "film's_largest_move_Å": "O 0.11", "film's_strain_energy_eV": 0.02, "film's_bonds_changed": "none", "gas's_atoms_from_its_centre_Å": "H -0.24 0.23 0.16; H 0.24 -0.23 -0.16", "film's_atoms_within_4_Å_of_that_centre": "O -1.45 2.17 -0.54; O -0.07 0.22 -2.67; O 1.87 -0.43 1.88; O -0.16 -2.42 1.42; O -1.73 0.48 2.30; Si 0.88 -1.64 2.36; O -2.97 -0.81 0.41; Hf -0.67 1.99 -2.41; O 1.17 2.79 1.14; O -0.83 -2.26 -2.45; Si 0.11 -1.25 -3.27; Si -3.22 0.23 1.68; Si -0.72 0.60 3.53; O 3.12 1.95 -0.32; N 0.95 3.17 -1.71; Si 1.94 3.18 -0.31; O 0.08 -0.89 3.64; O 1.68 -1.63 -2.93; Hf 2.34 1.60 2.47; N 0.35 1.89 3.44"}}, "cell 4": {"energy_above_the_free_gas_eV": {"r²SCAN+rVV10": -0.12, "rev-vdW-DF2": -0.02, "PBE0-D3(BJ)": -0.15, "r²SCAN": 0.0}, "r²SCAN+rVV10": {"zero-point_energy_above_the_free_gas's_eV": 0.16, "gas's_wavenumbers_per_cm": [220, 340, 480, 850, 1070, 4090], "gas's_bonds_Å": [0.763], "nearest_contacts_Å": "H···Hf 2.20, H···O 2.23, H···O 2.27, H···O 2.38, H···O 2.54, H···N 2.62", "gas's_Bader_charge": 0.0, "from_its_centre_to_the_untouched_film's_nearest_atom_Å": 2.18, "film's_largest_move_Å": "O 0.20", "film's_strain_energy_eV": 0.07, "film's_bonds_changed": "none", "gas's_atoms_from_its_centre_Å": "H 0.07 0.35 -0.12; H -0.07 -0.35 0.12", "film's_atoms_within_4_Å_of_that_centre": "Hf 2.13 -0.18 0.44; O -2.17 0.26 1.07; O -0.58 -2.35 -0.72; O 1.88 1.72 -0.21; O 0.36 1.62 -2.31; N 1.56 -2.21 0.97; O -1.90 -0.58 -2.13; O 2.54 -0.77 -1.46; Si -1.06 -2.00 -2.24; Hf -3.12 0.26 -0.63; Si 1.27 2.58 -1.42; O 2.23 0.62 2.30; Si 0.67 -3.24 -0.07; O -2.44 1.82 -1.51; Hf -1.40 1.37 -3.16; N 0.26 -1.77 -3.26; Hf -2.60 -0.49 2.79"}}, "cell 5": {"energy_above_the_free_gas_eV": {"r²SCAN+rVV10": -0.11, "rev-vdW-DF2": -0.05, "PBE0-D3(BJ)": -0.14, "r²SCAN": 0.0}, "r²SCAN+rVV10": {"zero-point_energy_above_the_free_gas's_eV": 0.12, "gas's_wavenumbers_per_cm": [200, 340, 430, 500, 710, 4190], "gas's_bonds_Å": [0.757], "nearest_contacts_Å": "H···N 2.41, H···O 2.46, H···O 2.50, H···Hf 2.56, H···O 2.61, H···O 2.76", "gas's_Bader_charge": 0.0, "from_its_centre_to_the_untouched_film's_nearest_atom_Å": 2.54, "film's_largest_move_Å": "O 0.14", "film's_strain_energy_eV": 0.05, "film's_bonds_changed": "none", "gas's_atoms_from_its_centre_Å": "H 0.23 0.11 -0.28; H -0.23 -0.11 0.28", "film's_atoms_within_4_Å_of_that_centre": "Hf -0.97 2.34 0.21; O 0.91 2.46 -0.49; N -2.24 0.88 1.17; O 1.47 -1.54 -1.69; O -0.08 0.15 -2.88; O 1.26 -0.65 2.55; Si 0.25 -1.43 -2.76; Hf 2.90 -0.67 1.54; O -0.87 -3.22 0.38; N 3.25 1.00 0.16; O -1.06 -2.36 -2.40; Si 2.48 2.51 -0.16; Si -3.48 -0.22 0.74; N -3.32 -1.17 -0.65; Hf -2.26 -2.94 -0.92; O -1.84 1.99 -2.76; N -0.74 3.26 2.00; Si -1.32 0.79 -3.69"}}}, "run_times": ["r²SCAN+rVV10 relaxation and vibrations of the free gas, in VASP (2 atoms): 198 s on 16 vCPUs (AMD EPYC).", "single points in r²SCAN+rVV10, then rev-vdW-DF2, then r²SCAN, then PBE0-D3(BJ), in VASP, 16 runs (2 to 112 atoms): 162 to 4,412 s each on 16 vCPUs (AMD EPYC, Intel Xeon).", "r²SCAN+rVV10 relaxation of the film alone, in VASP, 9 runs (110 atoms): 228 to 3,915 s each on 16 vCPUs (AMD EPYC, Intel Xeon).", "the search for sites and paths with the learned potential PET-MAD-S 1.6, 5 runs (112 atoms): 2,856 to 5,012 s each on 16 vCPUs (AMD EPYC, Intel Xeon).", "r²SCAN+rVV10 relaxation of the gas at a site, in VASP, 20 runs (112 atoms): 238 to 659 s each on 16 vCPUs (AMD EPYC, Intel Xeon).", "r²SCAN+rVV10 search for the saddle at a top, in VASP, 17 runs (112 atoms): 421 to 2,693 s each on 16 vCPUs (AMD EPYC, Intel Xeon).", "r²SCAN+rVV10 relaxations from both sides of the highest top, in VASP, 5 runs (112 atoms): 1,511 to 3,535 s each on 16 vCPUs (AMD EPYC, Intel Xeon).", "single points in r²SCAN+rVV10, in VASP, 10 runs (110 atoms): 398 to 732 s each on 16 vCPUs (AMD EPYC, Intel Xeon).", "r²SCAN+rVV10 vibrations of the gas in the held film, in VASP, 10 runs (112 atoms): 568 to 1,034 s each on 16 vCPUs (AMD EPYC, Intel Xeon)."]}